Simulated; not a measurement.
{"formula": "K6MgO4", "space_group": "P6_3mc", "property": "surface energy and band edges", "of": {"face": "(1 1 -2 0)", "termination": "K, with KO at 0.73 Å beneath it as cut"}, "method": {"name": "r²SCAN on a slab, with HSE06 for the band edges that are marked so", "program": "dft", "known_error": "In our tests on ten faces, ionisation energies were on average 0.4 eV off in HSE06 and 0.8 in r²SCAN, and up to 1.1 and 1.7 too low (MgO), and seven faces' affinities 0.3 and 0.4 eV off on average, and up to 0.9 and 1.2; the surface energy is untested."}, "notes": ["The cut isn't flat, but goes round some atoms.", "The cut breaks 20.8 K–O (2.74 to 3.24 Å) bonds per nm², for the two new faces together.", "The slab is bare and stoichiometric. A learned potential (PET-OMat) chose its cut and starting positions, from which r²SCAN relaxed it, with its middle held. A reconstruction may have been missed.", "The remaining notes are on the crystal's structure and ground state.", "The gap in r²SCAN is typically 20 to 30% too narrow, by our tests."], "caution": "Some of these results are doubtful; see the notes after them.", "structure": {"cell": {"a": 8.451, "c": 6.571}, "sites": [["K", "6c", 0.1444, 0.8556, 0], ["K", "6c", 0.4645, 0.5355, 0.322], ["Mg", "2b", "1/3", "2/3", 0.717], ["O", "2b", "1/3", "2/3", 0.0219], ["O", "6c", 0.2016, 0.7984, 0.6172]], "relaxed_in": "r²SCAN", "starting_structure": "a calculated one from the Materials Project", "slab": {"atoms": 110, "thickness_A": 21.1, "surface_cell": {"a": 6.57, "b": 14.64, "gamma": 90.0}}}, "values": {"surface_energy_J_per_m2": 0.35, "ionisation_energy_eV": 1.69, "electron_affinity_eV": -0.56, "ionisation_energy_hse06_eV": 2.23, "electron_affinity_hse06_eV": -0.91, "tensile_surface_stress_averaged_over_directions_N_per_m": 0.1, "outer_atoms_move_out_from_slab_middle_A": {"K": -0.1}}, "ground_state": {"method": "r²SCAN", "program": "dft", "energy_above_hull_meV_per_atom": 0, "magnetic_order": "none"}, "notes_on_the_results": {"notes": ["The ionisation energy lies outside the usual range, so it may be wrong.", "The slab's lowest empty level lies 1.3 eV below the crystal's conduction band. It isn't counted as a state of the face, since it is bound by under 0.7 eV, if at all, and so probably spreads into the vacuum."]}, "run_times": {"this_property": ["The learned potential PET-OMat, first guess at the structure, which DFT may not use (22 atoms): 8 s on 4 vCPUs (AMD EPYC).", "The learned potential PET-OMat, screening and relaxations of candidate slabs, 3 runs (at most 128 atoms): from 86 s (1 face) to 5.7 min (12 faces) on 16 vCPUs (AMD EPYC), summing to 9.2 min.", "r²SCAN relaxation in a fixed cell, 6 runs (cell with vacuum): from 46 s (66 atoms, 6 k-points, 3 steps) to 2.5 min (132 atoms, 3 k-points, 5 steps) on 16 vCPUs (Intel Xeon), summing to 8.1 min.", "r²SCAN single point, 7 runs (cell with vacuum): from 30 s (88 atoms, 3 k-points) to 3.8 min (132 atoms, 10 k-points) on 16 vCPUs (Intel Xeon), summing to 11 min.", "r²SCAN single point, 7 runs: from 36 s (22 atoms, 48 k-points) to 2.1 min (22 atoms, 130 k-points) on 4 vCPUs (Intel Xeon), summing to 9.2 min.", "r²SCAN single point with band energies, 3 runs (cell with vacuum): from 1.7 min (66 atoms, 20 k-points, bands at 16 k-points) to 6.9 min (132 atoms, 10 k-points, bands at 10 k-points) on 16 vCPUs (Intel Xeon), summing to 13 min.", "r²SCAN single point with band energies (22 atoms, 36 k-points, bands at 1 k-point): 35 s on 4 vCPUs (Intel Xeon).", "HSE06 single point, 4 runs: from 43 s (22 atoms, 36 k-points) to 4.2 min (88 atoms, 3 k-points, cell with vacuum) on 16 vCPUs (Intel Xeon), summing to 7.6 min.", "Together these used 14 vCPU-hours.", "These runs were for 3 cuts of its faces together."]}}